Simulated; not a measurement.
{"film": "amorphous In–Ga–Zn oxide (In:Ga:Zn = 2:1:3)", "defect": "one added H", "method": "Plane-wave PAW DFT in VASP 6.6.1, with the potentials In_d, Ga_d_GW, Zn, O and H, at 450 eV, in a periodic amorphous cell of about 72 metal atoms, made self-consistent at the one k-point (¼, ¼, ¼). Each run begins with a rough one in PBEsol, which in a charged cell gives a BRMIX warning, as it starts from neutral atoms. Every run is a single point at a structure that r²SCAN relaxed in our DFT code, in a cell that a learned potential had quenched. A defect's structure is a minimum from a search about one site. It needn't be the lowest there, nor its charge the stable one. The cell has one defect for about 100 O, and a uniform background cancels any charge. Its O are matched to the perfect film's by the least movement, which also names any vacant site, and a distance from the defect is from the nearest of that site and its H. r²SCAN and LAK are meta-GGAs, and HSE06 is a screened hybrid. A quadrupole coupling, as NMR sees it, is C_Q = eQV_zz/h, where V_zz is the largest principal value in size of the electric field gradient at the nucleus, with the atoms at rest and no spin. η is that tensor's asymmetry, from 0 to 1, and near 1 the sign of C_Q means little. Q is 2.85783 for ²H, −25.58 for ¹⁷O, 772 for ¹¹⁵In, 107 for ⁷¹Ga and 122 for ⁶⁷Zn, in mb (Pyykkö, Mol. Phys. 116, 1328, 2018), the last good to 8%. The cores are frozen, so their polarisation is left out. The atoms described are any H, any hydroxyl's O, the nearest metal to any H on metal and, where electrons are trapped, the nearby metal or pair of metals whose spheres gain most s electrons in r²SCAN. Beside an H, those must also match the metals that hold the electrons in our DFT code. If that leaves no O or no metal, the most changed one is added, which is that within 4 Å whose 1s level the defect moves most, up or down. In, Ga and Zn count as bonded to O within 2.65, 2.35 and 2.5 Å, and to H within 2.45, 2.2 and 2.25, and H to O within 1.3.", "film's_making": "The film is modelled by 7 cubic, periodic and stoichiometric cells of 162 atoms, with no surface and no hydrogen of their own. A learned potential cooled each from a melt, at 10 K/ps from 1,900 to 700 K, at no pressure. 3 more of this film's cells were dropped for beginning to crystallise. r²SCAN relaxed the cells to zero pressure, though a cube keeps a shear stress of about 1 GPa, and aged them: it put a vacancy (neutral, and +2) or a proton at each O, or a hydride beside each metal atom, relaxed, undid that and relaxed again, and kept any form that was over 0.04 eV lower with no O–O or metal–metal bond. A wider search can still find lower ones. A sputtered or ALD film isn't made so, and its structure may differ.", "known_errors": "Against PySCF's r²SCAN with all electrons in 11 small molecules, the gradients at In, Ga and Zn were on average 10 to 12% too small with the usual potentials, and 2 to 4% with semicore ones, which free the next s and p shells. With either they were about 4% too small at O, and 3% too large at H. In four cells of amorphous InGaZnO₄, semicore potentials raised In's by 10%, Ga's by 9% and Zn's by 4%. No value here is corrected for that. In five defects' cells with the usual potentials, a cutoff of 600 eV or four k-points moved an element's in r²SCAN by under 1% on average. No larger cell was tried, and no second code has repeated a film.", "lab_check": "Against seven measured couplings of Zn, Ga and O in crystalline oxides and hydroxides, r²SCAN's median miss was 20%, which misses our bar of 15%, LAK's 20% and HSE06's 18%. r²SCAN's were 20 to 26% too small at three Ga, 43% at the one Zn, and up to 17% too large at three O. With semicore potentials, which we tried afterwards, its median miss was 18%. We found none at In or H, or in a film.", "series": "Quadrupole couplings: added H atoms in amorphous In–Ga–Zn oxide (In:Ga:Zn = 2:1:3)", "cell": {"name": "cell 5, site 88", "atoms_with_no_defect": "In24 Ga12 Zn36 O90", "side_Å": 12.71, "film's_density_g/cm³": 6.06}, "charge": "+1", "hydrogen_is": "a hydroxyl", "atoms_within_4_Å_of_the_defect_or_described_below,_by_their_numbers_in_this_cell,_xyz_in_Å": "H 162: 0.00 0.00 0.00; O 127: 0.64 -0.69 0.27; O 92: -1.32 1.54 -0.64; Zn 57: 2.12 -0.44 -1.13; In 19: -0.75 -2.36 0.97; In 0: 0.86 -0.04 2.55; O 160: -1.11 -0.80 2.45; O 125: 0.67 1.90 2.03; Zn 61: -0.81 2.58 1.05; O 88: -1.51 -2.39 -0.92; Zn 62: -0.17 -2.07 -2.20; O 124: 2.69 1.37 -1.00; Ga 25: -3.14 1.09 -0.69; O 119: 1.65 -1.37 -2.69; In 21: -0.86 2.45 -2.57; O 108: 0.96 1.67 -3.22; O 98: 2.72 -1.04 2.48; O 115: 1.15 -3.51 0.99; O 114: 3.79 -1.01 -0.20; O 151: -1.01 -1.05 -3.67; Zn 67: 0.78 -0.11 -3.89; O 94: -3.75 0.85 1.02", "nuclei": [{"nucleus": "²H of atom 162", "is": "a hydroxyl's H", "neighbours_(and_how_many_O_each_metal_has)": "nearest O at 0.981 and 2.13 Å; its O has Zn at 2.06 Å (4 O), In at 2.28 Å (5 O), In at 2.38 Å (5 O)", "C_Q_MHz": {"r²SCAN": 0.252, "LAK": 0.251, "HSE06": 0.253}, "η": {"r²SCAN": 0.04, "LAK": 0.04, "HSE06": 0.04}}, {"nucleus": "¹⁷O of atom 127", "is": "a hydroxyl's O", "neighbours_(and_how_many_O_each_metal_has)": "Zn at 2.06 Å (4 O), In at 2.28 Å (5 O), In at 2.38 Å (5 O); H at 0.981 Å", "from_the_defect_Å": 0.98, "in_the_perfect_film": "Zn at 1.98 Å (4 O), In at 2.15 Å (5 O), In at 2.20 Å (5 O), In at 2.27 Å (6 O)", "moved_from_there_Å": 0.64, "in_the_perfect_film_in_r²SCAN": {"C_Q_MHz": -2.59, "η": 0.6}, "C_Q_MHz": {"r²SCAN": -5.68, "LAK": -6.01, "HSE06": -5.69}, "η": {"r²SCAN": 0.55, "LAK": 0.48, "HSE06": 0.57}}, {"nucleus": "¹¹⁵In of atom 19", "is": "the most changed metal within 4 Å", "neighbours": "O at 2.02, 2.03, 2.18, 2.22 and 2.28 Å; nearest metal In at 3.23 Å", "from_the_defect_Å": 2.66, "in_the_perfect_film": "O at 2.04, 2.04, 2.15, 2.20 and 2.26 Å; nearest metal In at 3.16 Å", "moved_from_there_Å": 0.07, "in_the_perfect_film_in_r²SCAN": {"C_Q_MHz": 272, "η": 0.74}, "C_Q_MHz": {"r²SCAN": -236, "LAK": -232, "HSE06": -252}, "η": {"r²SCAN": 0.93, "LAK": 0.93, "HSE06": 0.93}}], "other_atoms_within_4_Å": {"columns": "the atom (and its neighbours), its distance from the defect in Å, C_Q in MHz in the perfect film in r²SCAN, the same here in r²SCAN, LAK and HSE06, and η here in r²SCAN", "rows": ["O 92 (InGaZn) 2.13 5.08 4.12 3.88 4.25 0.52", "Zn 57 (4 O) 2.45 25.1 -22.8 -23.1 -24.0 0.22", "In 0 (5 O) 2.69 -123 -193 -190 -204 0.74", "O 160 (In4) 2.80 -3.44 -3.41 -3.19 -3.62 0.98", "O 125 (InZn2) 2.86 4.79 5.05 4.56 5.32 0.45", "Zn 61 (4 O) 2.90 33.2 32.1 32.8 32.7 0.91", "O 88 (InZn2) 2.97 4.79 4.91 4.49 5.17 0.18", "Zn 62 (4 O) 3.02 31.6 32.0 32.6 32.5 0.57", "O 124 (InGaZn) 3.18 4.25 4.44 4.05 4.65 0.81", "Ga 25 (4 O) 3.39 -12.3 -10.0 -9.9 -10.4 0.75", "O 119 (Zn4) 3.44 -2.76 -2.38 -2.28 -2.43 0.59", "In 21 (5 O) 3.66 165 120 118 126 0.95", "O 108 (InGaZn) 3.76 5.14 5.15 4.86 5.35 0.21", "O 98 (In2Ga) 3.82 3.29 4.81 4.41 5.11 0.18", "O 115 (In2GaZn) 3.82 -1.86 2.07 1.94 2.24 0.92", "O 114 (In2Zn2) 3.93 -2.39 -1.85 -1.76 -1.98 0.23", "O 151 (Zn4) 3.95 1.63 1.73 1.61 1.79 0.61", "Zn 67 (4 O) 3.97 18.6 15.2 15.4 15.6 0.75", "O 94 (InGaZn) 3.98 4.86 4.66 4.30 4.90 0.40"]}, "run_times": ["r²SCAN ground state, with core levels and field gradients, in VASP, 2 runs (162 to 163 atoms): 600 to 735 s each on 16 vCPUs (AMD EPYC, Intel Xeon).", "LAK ground state, with core levels and field gradients, in VASP (163 atoms): 759 s on 16 vCPUs (AMD EPYC).", "HSE06 ground state, with core levels and field gradients, in VASP (163 atoms): 3,080 s on 16 vCPUs (AMD EPYC)."]}